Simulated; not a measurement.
{"material": "amorphous LaAlO₃", "defect": "Ga in place of La", "method": "These results are calculated by density functional theory, in the hybrid HSE06 unless a key names another functional. The film is modelled by 6 periodic cells, with no surface, which were chosen from 8 for a low energy and a wide gap. First the learned potential PET-MAD-S 1.6 quenched them from the melt at about 60 K/ps, with springs to keep hot anions from pairing. r²SCAN then aged each by keeping whichever of over 100 local disturbances lowered it, and r²SCAN+rVV10 relaxed it to zero stress. Plain r²SCAN then relaxed its atoms once more. Each site is a random La atom of a cell. The film only relaxes about the defect, and isn't melted or annealed with it, so an impurity that was there during growth may be bonded otherwise. Our plane-wave PAW DFT code relaxed each charge at fixed volume and spin, first in r²SCAN (500 eV) from distorted starts and from the neighbouring charges' structures, and then in HSE06 (450 eV) from the best of those, at the k-point (¼, ¼, ¼), with Γ too for the band edges. Spin–orbit coupling and zero-point motion are left out. Charged cells have Kumagai and Oba's correction, and vertical levels that of Gake et al., both in our own code, with the film's dielectric constants from perturbation theory in r²SCAN, at Γ in one to three of its cells.", "known_error": "In our tests, mostly on vacancies, H and main-group guests in oxides and nitrides, a site's thermodynamic level in HSE06 moved by 0.05 eV in VASP at the same structures (root mean square), by 0.2 in a cell four times as large, and by 0.2 with 60% more starts, which moved a mean of six sites by 0.1. Most hardly moved, and a few by 1 eV or more. Those starts moved HSE06's vertical levels by 0.4 eV, and formation energies in both HSE06 and r²SCAN by 0.2, apart from two sites in Si₃N₄. Where we compared them, HSE06's gaps of such cells lay from about 1.5 eV under measured ones (SiO₂ and AlN) to about 1 over (Nb₂O₅), so whether a level near an edge is in a real film's gap isn't settled.", "check_against_measurements": "In HSE06, eleven vertical levels in amorphous oxides were 0.9 eV from measured absorption, photoemission and detrapping energies (root mean square), which misses our bar of 0.6, though an absorption also has the attraction that these leave out. The error in a change was 1.2 eV, against 2.1 for predicting none. HSE06's thermodynamic levels in two silicate glasses failed against redox potentials in melts: under 80% of pairs were in order, and changes were worse than predicting none. A melt compensates each charge and these cells don't, and the errors follow the defect's charge, by about 1 eV for each unit.", "definitions": "A level is the Fermi level at which two relaxed charges are equal in energy, whatever barrier lies between them. A vertical level keeps the atoms of its first charge, and has no attraction between electron and hole. Each method's edges are its own highest filled and lowest empty levels of the same cell with nothing added. They can be tail states, and they and the film's own traps can lie on the miscoordinated atoms that a fast quench leaves. U is the level at which a charge gains an electron less that at which it loses one. It is given only at sites where every carrier is on or beside the defect, and the spin on the Ga changes in both steps with no bond between anions made or broken, so its mean needn't be the difference of the mean levels. A carrier counts as spread if under about half of it lies in a sphere of 15 atoms' volume. So small a cell can't hold a shallow, hydrogen-like state. A state with no unpaired electron is spin-restricted. Each method has its own state of each charge, which is the lowest that it found, except that one with a spread carrier has to be 0.7 eV lower to count, and one with a carrier trapped elsewhere 0.5 eV. Charges that weren't tried can be lower, as the film itself can trap further carriers. A bond is any contact within 0.45 Å of the covalent radii's sum that no third atom bridges at over 80°. Formation energies have the Fermi level at the method's own valence edge, and exchange atoms with α-Ga and double hcp La. They leave out what the glass itself gained, where undoing the defect shows a gain. If the Ga held all the change, its formal valence would be the charge plus 3. An atom's spin or share is that in its Voronoi cell.", "charges_tried": ["+1", "0", "−1", "−2"], "site": "3 of 6", "place_angstrom": [0.74, 7.24, 6.71], "bonds_of_the_La_that_was_there_in_r2scan": "O at 2.28, O at 2.34, O at 2.35, O at 2.46, O at 2.50, O at 2.79 Å", "the_host_cells_atoms_by_number_of_bonds_in_r2scan": {"Al": {"4": 19, "5": 2}, "La": {"6": 5, "7": 14, "8": 1, "9": 1}, "O": {"3": 23, "4": 38, "5": 2}}, "structure_before_relaxing_made_from_the_r2scan_host": {"lattice_angstrom": [[11.332, 0.289, -0.009], [0.288, 11.696, -0.043], [-0.014, -0.048, 11.391]], "positions_angstrom": {"Al1": [4.22, 6.89, 7.41], "Al2": [6.36, 9.76, 7.39], "Al3": [9.14, 10.61, 2.64], "Al4": [6.61, 5.69, 11.42], "Al5": [6.02, 2.15, 4.17], "Al6": [5.39, 3.03, 1.18], "Al7": [9.27, 9.07, 5.25], "Al8": [6.73, 0.78, 8.24], "Al9": [10.69, 9.24, 0.41], "Al10": [2.46, 10.74, 2.76], "Al11": [7.41, 11.11, 5.25], "Al12": [1.83, 2.21, 9.28], "Al13": [9.64, 5.77, 4.71], "Al14": [2.27, 3.76, 0.57], "Al15": [2.52, 9.67, 0.08], "Al16": [8.37, 2.14, 6.21], "Al17": [7.69, 10.4, 10.29], "Al18": [0.33, 8.42, 3.4], "Al19": [1.83, 5.72, 2.81], "Al20": [10.42, 1.6, 8.35], "Al21": [4.08, 7.48, 1.73], "La22": [7.16, 7.53, 2.71], "La23": [10.28, 5.28, 1.05], "La24": [4.07, 8.84, 4.82], "La25": [1.41, 10.44, 8.62], "La26": [11.18, 1.09, 0.65], "La27": [5.16, 8.24, 10.09], "La28": [1.58, 6.44, 10.12], "La29": [5.7, 11.02, 2.06], "La30": [7.32, 6.85, 6.57], "La31": [8.86, 7.44, 9.9], "La32": [4.57, 4.0, 8.62], "La33": [3.71, 0.55, 6.22], "La34": [1.33, 3.65, 6.16], "La35": [4.19, 0.34, 10.24], "La36": [10.05, 4.83, 7.87], "La37": [11.36, 0.13, 5.2], "La38": [4.44, 5.01, 4.81], "La39": [2.5, 2.06, 3.14], "La40": [8.19, 2.7, 10.36], "La41": [8.75, 2.63, 3.09], "O42": [0.9, 5.41, 8.15], "O43": [11.14, 5.66, 5.6], "O44": [5.4, 5.62, 7.05], "O45": [6.68, 6.4, 9.81], "O46": [0.99, 8.23, 8.74], "O47": [1.59, 5.32, 1.06], "O48": [2.4, 3.65, 10.2], "O49": [7.17, 2.9, 5.22], "O50": [5.68, 11.31, 8.11], "O51": [2.44, 10.52, 6.48], "O52": [1.12, 2.66, 1.25], "O53": [5.78, 10.42, 5.69], "O54": [2.11, 4.34, 3.9], "O55": [7.66, 9.73, 2.36], "O56": [4.38, 2.38, 4.61], "O57": [1.89, 9.23, 3.41], "O58": [7.91, 9.44, 6.34], "O59": [3.21, 10.84, 1.17], "O60": [9.77, 1.91, 5.15], "O61": [5.22, 8.37, 7.45], "O62": [3.37, 9.92, 9.95], "O63": [4.96, 8.77, 2.56], "O64": [3.75, 3.53, 1.46], "O65": [8.91, 7.47, 4.58], "O66": [0.89, 0.22, 2.89], "O67": [9.0, 2.55, 7.82], "O68": [10.5, 9.46, 2.22], "O69": [1.67, 1.52, 5.32], "O70": [3.71, 6.55, 9.04], "O71": [6.22, 3.98, 11.37], "O72": [3.38, 6.54, 3.02], "O73": [3.4, 4.09, 6.66], "O74": [10.83, 7.5, 11.33], "O75": [9.23, 0.47, 2.06], "O76": [9.17, 9.74, -0.37], "O77": [10.13, 1.41, 10.04], "O78": [1.7, 0.75, 10.23], "O79": [11.07, 11.86, 7.42], "O80": [11.04, 9.12, 5.07], "O81": [8.59, 5.1, 5.97], "O82": [5.89, 6.99, 4.61], "O83": [8.08, 6.33, 0.85], "O84": [9.42, 4.93, 10.08], "O85": [7.49, 0.6, 6.64], "O86": [9.46, 3.07, 0.93], "O87": [0.76, 9.86, 11.37], "O88": [0.43, 2.48, 8.23], "O89": [7.25, 9.23, 8.97], "O90": [6.58, 0.5, 3.95], "O91": [6.18, 2.37, 8.69], "O92": [3.1, 7.04, 6.08], "O93": [3.8, 11.29, 3.76], "O94": [7.56, 0.32, 9.71], "O95": [3.06, 8.03, 0.41], "O96": [5.42, 6.73, 0.87], "O97": [9.02, 10.65, 4.44], "O98": [5.25, 1.35, 0.69], "O99": [0.45, 6.73, 3.13], "O100": [9.46, 4.92, 3.2], "O101": [3.29, 1.79, 8.36], "O102": [9.52, 7.13, 7.76], "O103": [6.15, 10.3, -0.23], "O104": [6.32, 3.06, 2.68], "Ga105": [0.74, 7.24, 6.71]}}, "gap_in_hse06_ev": 5.32, "gap_in_r2scan_ev": 4.25, "levels": [{"charges": "+1/0", "above_valence_edge_in_hse06_ev": 1.13, "below_conduction_edge_in_hse06_ev": 4.19, "above_valence_edge_in_r2scan_ev": 0.42, "notes_on_hse06": ["Here a carrier lies mainly on the film's atoms beyond the defect's first neighbours at charge +1, in a trap that the film has anyway or that the defect made."]}, {"charges": "0/−1", "above_valence_edge_in_hse06_ev": 4.68, "below_conduction_edge_in_hse06_ev": 0.64, "above_valence_edge_in_r2scan_ev": 3.93}, {"charges": "−1/−2", "above_valence_edge_in_hse06_ev": 3.48, "below_conduction_edge_in_hse06_ev": 1.84, "above_valence_edge_in_r2scan_ev": 2.66}, {"charges": "0/−2", "above_valence_edge_in_hse06_ev": 4.08, "below_conduction_edge_in_hse06_ev": 1.24, "above_valence_edge_in_r2scan_ev": 3.29}], "vertical_levels": [{"from_charge": "−1", "to_charge": "0", "above_valence_edge_in_hse06_ev": 2.76, "below_conduction_edge_in_hse06_ev": 2.56}, {"from_charge": "−1", "to_charge": "−2", "above_valence_edge_in_hse06_ev": 5.48, "below_conduction_edge_in_hse06_ev": -0.16, "notes_on_hse06": ["Here it lies within the conduction band."]}, {"from_charge": "−2", "to_charge": "−1", "above_valence_edge_in_hse06_ev": 1.84, "below_conduction_edge_in_hse06_ev": 3.48}], "u_by_charge_in_hse06_ev": {"−1": -1.2}, "states_in_hse06": [{"charge": "+1", "unpaired_electrons": 1, "carriers": "some trapped elsewhere in the film", "lowest_of_the_charges_tried_at_fermi_levels": "below 1.13 eV", "formation_energy_in_r2scan_ev": 3.97, "correction_included_in_hse06_ev": -0.08, "bonds_of_the_added_Ga": "O at 1.84, O at 1.86, O at 1.86, O at 1.94 Å", "atoms_with_most_spin": [{"atom": "O44", "spin": 0.54, "from_the_added_atom_angstrom": 4.8, "bonds": "Al at 1.90, La at 2.31, La at 2.38 Å"}, {"atom": "O73", "spin": 0.44, "from_the_added_atom_angstrom": 3.4, "bonds": "Al at 1.84, La at 2.37, La at 2.51 Å"}], "other_minima": [{"uncorrected_energy_over_this_in_hse06_ev": 0.11, "unpaired_electrons": 1}, {"uncorrected_energy_over_this_in_hse06_ev": 0.79, "unpaired_electrons": 1, "carriers": "on or beside the defect"}], "unpaired_electrons_tried_in_either_method": [1], "starts": {"HSE06": 3, "r²SCAN": 12}, "largest_force_ev_per_angstrom": 0.025, "relaxed_positions_of_atoms_that_moved_over_0.15_angstrom": {"Al1": [4.17, 6.67, 7.23], "Al2": [6.36, 9.62, 7.31], "Al4": [6.52, 5.58, 11.72], "Al12": [1.99, 2.4, 9.09], "Al13": [10.21, 6.05, 4.51], "Al19": [1.68, 5.76, 2.85], "Al20": [10.59, 1.68, 8.35], "La24": [3.86, 8.95, 4.93], "La25": [1.44, 10.24, 8.41], "La27": [5.08, 8.21, 9.85], "La30": [7.48, 6.67, 6.26], "La31": [8.69, 7.24, 9.97], "La32": [4.82, 4.1, 8.94], "La34": [1.92, 3.85, 6.23], "La35": [4.23, 0.2, 10.29], "La36": [10.19, 4.86, 7.69], "La38": [4.63, 4.97, 3.91], "La41": [8.86, 2.84, 3.24], "O42": [1.17, 5.35, 8.1], "O43": [11.51, 6.1, 5.78], "O44": [5.7, 5.55, 7.38], "O45": [6.43, 6.34, 10.16], "O46": [0.8, 8.03, 8.39], "O48": [2.56, 3.67, 10.27], "O51": [2.57, 10.6, 6.38], "O52": [1.22, 2.57, 1.17], "O61": [5.22, 8.21, 7.27], "O62": [3.28, 9.82, 9.89], "O64": [3.79, 3.65, 1.61], "O65": [9.07, 7.57, 4.45], "O69": [1.72, 1.67, 5.36], "O72": [3.17, 6.67, 3.04], "O73": [3.94, 5.09, 6.32], "O75": [9.3, 0.56, 2.18], "O76": [9.1, 9.59, -0.38], "O77": [10.26, 1.47, 10.03], "O78": [2.07, 0.76, 9.67], "O79": [11.23, 11.93, 7.43], "O80": [11.1, 9.29, 5.1], "O81": [9.07, 5.16, 5.65], "O82": [5.98, 6.73, 4.43], "O83": [8.07, 6.18, 1.0], "O87": [0.75, 9.69, 11.26], "O88": [0.5, 2.64, 8.16], "O91": [6.15, 2.24, 8.8], "O92": [2.78, 7.41, 6.34], "O96": [5.4, 6.38, 1.44], "O98": [5.08, 1.31, 0.82], "O99": [0.27, 6.73, 3.26], "O100": [10.04, 4.86, 3.18], "O101": [3.28, 2.57, 7.87], "O102": [9.11, 6.84, 7.88], "Ga105": [1.1, 6.91, 6.96]}}, {"charge": "0", "unpaired_electrons": 0, "lowest_of_the_charges_tried_at_fermi_levels": "above 1.13 eV and below 4.08 eV", "formation_energy_in_r2scan_ev": 4.38, "bonds_of_the_added_Ga": "O at 1.83, O at 1.86, O at 1.90, O at 1.92 Å", "unpaired_electrons_tried_in_either_method": [0], "starts": {"HSE06": 1, "r²SCAN": 13}, "largest_force_ev_per_angstrom": 0.035, "relaxed_positions_of_atoms_that_moved_over_0.15_angstrom": {"Al4": [6.53, 5.65, 11.55], "Al13": [9.99, 6.01, 4.64], "La24": [3.94, 8.94, 4.9], "La25": [1.44, 10.24, 8.41], "La30": [7.35, 6.74, 6.4], "La31": [8.71, 7.38, 9.99], "O42": [1.04, 5.35, 8.13], "O43": [11.4, 6.15, 5.75], "O45": [6.57, 6.37, 9.96], "O46": [0.98, 8.04, 8.27], "O51": [2.62, 10.53, 6.41], "O81": [8.92, 5.17, 5.83], "O82": [5.88, 6.85, 4.51], "O92": [2.93, 7.03, 6.22], "O98": [5.06, 1.33, 0.75], "O100": [9.87, 4.89, 3.27], "O102": [9.12, 6.96, 7.91], "Ga105": [1.16, 6.81, 6.92]}}, {"charge": "−1", "unpaired_electrons": 1, "carriers": "on or beside the defect", "formation_energy_in_r2scan_ev": 8.32, "correction_included_in_hse06_ev": 0.29, "bonds_of_the_added_Ga": "O at 1.98, O at 1.98, O at 2.01, O at 2.07 Å", "atoms_with_most_spin": [{"atom": "Ga105", "spin": 0.47}, {"atom": "O46", "spin": 0.12, "from_the_added_atom_angstrom": 2.0, "bonds": "Ga at 1.98, La at 2.23, La at 2.31 Å"}], "unpaired_electrons_tried_in_either_method": [1], "starts": {"HSE06": 3, "r²SCAN": 17}, "largest_force_ev_per_angstrom": 0.039, "relaxed_positions_of_atoms_that_moved_over_0.15_angstrom": {"La24": [3.91, 8.89, 4.88], "La25": [1.44, 10.2, 8.41], "La34": [1.35, 3.89, 6.19], "La36": [9.93, 4.73, 7.87], "O42": [0.69, 5.46, 8.21], "O43": [11.15, 5.9, 5.75], "O46": [0.76, 8.11, 8.74], "O51": [2.56, 10.56, 6.37], "O80": [11.07, 9.37, 4.95], "O92": [3.31, 6.98, 5.96], "O93": [3.78, 11.44, 3.69], "O100": [9.66, 4.91, 3.28], "Ga105": [0.03, 7.05, 7.24]}}, {"charge": "−2", "unpaired_electrons": 0, "carriers": "on or beside the defect", "lowest_of_the_charges_tried_at_fermi_levels": "above 4.08 eV", "formation_energy_in_r2scan_ev": 10.97, "correction_included_in_hse06_ev": 0.76, "bonds_of_the_added_Ga": "O at 1.89, O at 1.98, O at 2.06, Al at 2.46 Å", "unpaired_electrons_tried_in_either_method": [0, 2], "starts": {"HSE06": 2, "r²SCAN": 31}, "largest_force_ev_per_angstrom": 0.036, "relaxed_positions_of_atoms_that_moved_over_0.15_angstrom": {"Al4": [6.53, 5.66, 11.58], "Al7": [9.53, 9.15, 5.36], "Al10": [2.5, 10.84, 2.62], "Al13": [9.84, 5.99, 4.72], "Al18": [0.4, 8.53, 3.22], "La22": [7.21, 7.67, 2.72], "La24": [3.87, 8.93, 4.86], "La25": [1.38, 10.13, 8.35], "La28": [1.49, 6.38, 9.92], "La30": [7.36, 6.91, 6.43], "La31": [8.67, 7.31, 10.07], "La34": [1.36, 4.02, 6.23], "La39": [2.44, 2.18, 3.22], "O42": [0.78, 5.07, 8.38], "O43": [11.17, 6.16, 5.89], "O45": [6.53, 6.33, 9.96], "O46": [0.69, 7.98, 8.38], "O51": [2.5, 10.57, 6.33], "O53": [5.62, 10.45, 5.71], "O55": [7.69, 9.87, 2.27], "O57": [2.03, 9.23, 3.07], "O58": [7.76, 9.43, 6.28], "O59": [3.15, 10.9, 0.99], "O62": [3.25, 9.84, 9.81], "O65": [9.0, 7.6, 4.46], "O68": [10.51, 9.53, 2.04], "O69": [1.67, 1.72, 5.36], "O75": [9.32, 0.55, 2.19], "O80": [11.18, 9.56, 4.67], "O81": [8.72, 5.21, 5.87], "O82": [6.03, 6.86, 4.49], "O84": [9.28, 4.82, 10.09], "O87": [0.72, 9.75, 11.16], "O92": [3.32, 6.95, 5.89], "O93": [3.78, 11.46, 3.63], "O99": [0.43, 6.82, 2.99], "O100": [9.83, 4.91, 3.31], "O102": [9.32, 6.94, 8.01], "Ga105": [-0.56, 7.55, 7.03]}}]}